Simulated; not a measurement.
{"material": "Sr(001) on VB(111) (CrB structure)", "family": "metal films on borides", "design": {"metal": "Sr(001)", "substrate": "VB(111)"}, "interface": "Sr(001) on VB(111) (CrB structure)", "metal_structure": "fcc", "model": "A clean film on a clean face, at 0 K. It is strained to a common cell with at least six of its atoms to a layer, and never to a smaller one or a multiple of that, even where the two lattices match, so it usually meets the face at many different sites. The work of adhesion is the work to part them, or twice the metal's surface energy if that is less. The contact angle follows from it by the Young–Dupré equation.", "method": "r²SCAN+rVV10 with PAW at 450 eV, in the DFT code. The learned potential PET-MAD searched for the face's reconstruction and the film's placing, and DFT relaxed the lowest that it found, with the ceramic's lower half held and the film's outer layers rigid. There is no dipole correction. Each material's crystal and surface energy, and an insulator's band edges, were calculated once beforehand, and aren't among this design's timed runs.", "check_against_measurements": {"summary": "The work of adhesion was compared with published wetting, mostly read at second hand (Samsonov 1973, Passerone 2006 and 2007, and others). Nearly all is of liquid drops, whose works were divided by 0.78, the median ratio of the liquids' measured tensions to the calculated surface energies. On 18 pairs, changes were 1.21 J/m² off, against 1.36 for predicting none. All 18 were calculated to wet fully, though 13 were measured at over 90°, perhaps on oxidised faces. Each value is then twice the metal's surface energy, whatever the substrate. With one disputed pair, Cu on TiB₂, the method is no better than predicting no change. The height is unchecked. Those pairs are all on TiB₂, ZrB₂ and HfB₂, so the other borides are unchecked, as are films of Sb, Bi and compounds.", "properties": {"work of adhesion": {"bar": "missed, with an error in a change of 1.21 J/m² where at most 0.45 was allowed, and 55% of signs right where 80% were needed", "least_change_taken_as_resolved": "1.3 J/m²"}}}, "caution": "Some of these results are doubtful; see the notes after them.", "work_of_adhesion_J_per_m2": 0.84, "work_to_part_J_per_m2": 1.99, "work_to_part_before_sides_relax_J_per_m2": 2.2, "work_to_part_by_PET_MAD_J_per_m2": 1.8, "given_back_as_sides_relax_J_per_m2": {"film": 0.17, "ceramic": 0.04}, "contact_angle_degrees": 0, "metal_surface_energy_J_per_m2": 0.42, "ceramic_surface_energy_mean_of_both_faces_J_per_m2": 3.82, "first_layer_above_highest_ceramic_atom_angstrom": 2.22, "first_layer_to_nearest_ceramic_atom": {"Sr–B": {"least_angstrom": 2.75, "mean_angstrom": 2.81, "film_atoms": 6, "film_atoms_near_the_least": 6, "near_means_within_angstrom": 0.35}, "Sr–V": {"least_angstrom": 3.1, "mean_angstrom": 3.24, "film_atoms": 6, "film_atoms_near_the_least": 6, "near_means_within_angstrom": 0.35}}, "in_the_top_angstrom_of_a_cell_of_the_bare_face": "2 B and 2 V", "area_angstrom2": 104.9, "film_principal_strains": [0.0157, -0.0645], "angle_as_laid_between_film_shortest_in_plane_bond_and_face_shortest_repeat_degrees": 29.3, "k_mesh": [3, 2, 1], "crystals": ["VB is indexed in Cmcm, with a = 3.025 Å, b = 7.993 Å, c = 2.954 Å, as DFT relaxed it. It started from the Crystallography Open Database's entry 2107291, which PET-MAD relaxed first."], "structure_relaxed_by_PET_MAD": {"cell_angstrom": [[-2.132, 8.181, 0.0], [-12.82, 0.0, 0.0], [0.0, 0.0, 32.03]], "elements": ["B", "B", "B", "B", "B", "B", "V", "V", "V", "V", "V", "V", "V", "V", "V", "V", "V", "V", "B", "B", "B", "B", "B", "B", "B", "B", "B", "B", "B", "B", "V", "V", "V", "V", "V", "V", "V", "V", "V", "V", "V", "V", "B", "B", "B", "B", "B", "B", "B", "B", "B", "B", "B", "B", "V", "V", "V", "V", "V", "V", "V", "V", "V", "V", "V", "V", "B", "B", "B", "B", "B", "B", "B", "B", "B", "B", "B", "B", "V", "V", "V", "V", "V", "V", "V", "V", "V", "V", "V", "V", "B", "B", "B", "B", "B", "B", "B", "B", "B", "B", "B", "B", "V", "V", "V", "V", "V", "V", "V", "V", "V", "V", "V", "V", "B", "B", "B", "B", "B", "B", "Sr", "Sr", "Sr", "Sr", "Sr", "Sr", "Sr", "Sr", "Sr", "Sr", "Sr", "Sr", "Sr", "Sr", "Sr", "Sr", "Sr", "Sr", "Sr", "Sr", "Sr", "Sr", "Sr", "Sr"], "positions_angstrom": [[-3.172, 3.619, 5.5], [-7.445, 3.619, 5.5], [-11.719, 3.619, 5.5], [-6.375, 7.709, 5.5], [-10.648, 7.709, 5.5], [-2.101, 7.709, 5.5], [-12.844, 1.686, 5.672], [-4.297, 1.686, 5.672], [-8.57, 1.686, 5.672], [-3.226, 5.777, 5.672], [-7.5, 5.777, 5.672], [-11.773, 5.777, 5.672], [-2.092, 0.062, 6.098], [-6.365, 0.062, 6.098], [-10.639, 0.062, 6.098], [-5.295, 4.152, 6.098], [-9.568, 4.152, 6.098], [-13.841, 4.152, 6.098], [-2.204, 2.276, 6.079], [-6.477, 2.276, 6.079], [-10.75, 2.276, 6.079], [-5.407, 6.367, 6.079], [-9.68, 6.367, 6.079], [-13.953, 6.367, 6.079], [-3.124, 1.46, 7.49], [-7.398, 1.46, 7.49], [-11.671, 1.46, 7.49], [-6.327, 5.551, 7.49], [-10.6, 5.551, 7.49], [-2.054, 5.551, 7.49], [-3.235, 3.667, 7.68], [-7.508, 3.667, 7.68], [-11.782, 3.667, 7.68], [-6.438, 7.758, 7.68], [-10.711, 7.758, 7.68], [-2.164, 7.758, 7.68], [-1.03, 2.022, 8.067], [-5.303, 2.022, 8.067], [-9.576, 2.022, 8.067], [-4.232, 6.113, 8.067], [-8.506, 6.113, 8.067], [-12.779, 6.113, 8.067], [-2.199, 0.146, 8.267], [-6.472, 0.146, 8.267], [-10.746, 0.146, 8.267], [-5.402, 4.237, 8.267], [-9.675, 4.237, 8.267], [-1.128, 4.237, 8.267], [-2.066, 3.414, 9.541], [-6.34, 3.414, 9.541], [-10.613, 3.414, 9.541], [-5.269, 7.505, 9.541], [-9.542, 7.505, 9.541], [-13.816, 7.505, 9.541], [-3.236, 1.535, 9.714], [-7.51, 1.535, 9.714], [-11.783, 1.535, 9.714], [-6.439, 5.626, 9.714], [-10.712, 5.626, 9.714], [-2.166, 5.626, 9.714], [-12.776, 3.983, 10.133], [-4.229, 3.982, 10.133], [-8.503, 3.983, 10.134], [-3.157, 8.074, 10.134], [-7.432, 8.074, 10.136], [-11.705, 8.074, 10.136], [-1.126, 2.1, 10.299], [-5.4, 2.099, 10.3], [-9.674, 2.1, 10.301], [-4.329, 6.19, 10.297], [-8.604, 6.191, 10.299], [-12.876, 6.191, 10.298], [-2.066, 1.282, 11.59], [-6.341, 1.282, 11.594], [-10.613, 1.282, 11.595], [-5.271, 5.373, 11.589], [-9.544, 5.374, 11.594], [-13.817, 5.374, 11.591], [-2.16, 3.492, 11.772], [-6.435, 3.492, 11.773], [-10.707, 3.492, 11.776], [-5.359, 7.583, 11.774], [-9.632, 7.583, 11.781], [-13.904, 7.583, 11.78], [-12.778, 1.85, 12.182], [-4.232, 1.85, 12.183], [-8.506, 1.85, 12.185], [-3.159, 5.941, 12.177], [-7.434, 5.942, 12.18], [-11.706, 5.942, 12.178], [-12.891, 4.053, 12.345], [-4.344, 4.052, 12.345], [-8.619, 4.053, 12.348], [-3.266, 8.145, 12.35], [-7.542, 8.145, 12.353], [-11.814, 8.145, 12.356], [-0.97, 3.232, 13.752], [-5.243, 3.232, 13.754], [-9.518, 3.23, 13.766], [-4.153, 7.321, 13.752], [-8.428, 7.321, 13.774], [-12.702, 7.32, 13.774], [-2.146, 1.361, 13.778], [-6.418, 1.361, 13.787], [-10.692, 1.358, 13.791], [-5.345, 5.458, 13.776], [-9.618, 5.455, 13.79], [-13.894, 5.454, 13.782], [-3.162, 3.818, 14.103], [-7.437, 3.819, 14.103], [-11.708, 3.818, 14.104], [-6.337, 7.907, 14.112], [-10.613, 7.909, 14.124], [-2.063, 7.908, 14.119], [-12.798, 1.896, 14.422], [-4.25, 1.894, 14.433], [-8.522, 1.893, 14.427], [-3.171, 5.972, 14.402], [-7.437, 5.973, 14.409], [-11.714, 5.968, 14.392], [-1.244, 3.375, 16.538], [-4.078, 7.526, 16.557], [-5.534, 3.534, 16.527], [-9.825, 3.393, 16.573], [-6.162, -0.689, 16.633], [-12.551, 7.336, 16.648], [0.387, 0.419, 20.189], [-0.616, 4.46, 20.415], [-3.992, 1.94, 20.035], [-8.219, 1.584, 20.161], [-5.351, 6.032, 20.226], [-9.512, 5.624, 20.339], [-1.934, 1.408, 23.497], [-3.0, 5.499, 23.497], [-6.918, 4.135, 23.497], [-10.836, 2.772, 23.497], [-5.852, 0.045, 23.497], [-11.902, 6.862, 23.497], [0.558, 0.045, 26.53], [-0.508, 4.135, 26.53], [-4.426, 2.772, 26.53], [-8.344, 1.408, 26.53], [-5.492, 6.862, 26.53], [-9.41, 5.499, 26.53]]}, "structure_relaxed_by_DFT": {"cell_angstrom": [[-2.132, 8.181, 0.0], [-12.82, 0.0, 0.0], [0.0, 0.0, 32.03]], "elements": ["B", "B", "B", "B", "B", "B", "V", "V", "V", "V", "V", "V", "V", "V", "V", "V", "V", "V", "B", "B", "B", "B", "B", "B", "B", "B", "B", "B", "B", "B", "V", "V", "V", "V", "V", "V", "V", "V", "V", "V", "V", "V", "B", "B", "B", "B", "B", "B", "B", "B", "B", "B", "B", "B", "V", "V", "V", "V", "V", "V", "V", "V", "V", "V", "V", "V", "B", "B", "B", "B", "B", "B", "B", "B", "B", "B", "B", "B", "V", "V", "V", "V", "V", "V", "V", "V", "V", "V", "V", "V", "B", "B", "B", "B", "B", "B", "B", "B", "B", "B", "B", "B", "V", "V", "V", "V", "V", "V", "V", "V", "V", "V", "V", "V", "B", "B", "B", "B", "B", "B", "Sr", "Sr", "Sr", "Sr", "Sr", "Sr", "Sr", "Sr", "Sr", "Sr", "Sr", "Sr", "Sr", "Sr", "Sr", "Sr", "Sr", "Sr", "Sr", "Sr", "Sr", "Sr", "Sr", "Sr"], "positions_angstrom": [[-3.172, 3.619, 5.5], [-7.445, 3.619, 5.5], [-11.719, 3.619, 5.5], [-6.375, 7.709, 5.5], [-10.648, 7.709, 5.5], [-2.101, 7.709, 5.5], [-12.844, 1.686, 5.672], [-4.297, 1.686, 5.672], [-8.57, 1.686, 5.672], [-3.226, 5.777, 5.672], [-7.5, 5.777, 5.672], [-11.773, 5.777, 5.672], [-2.092, 0.062, 6.098], [-6.365, 0.062, 6.098], [-10.639, 0.062, 6.098], [-5.295, 4.152, 6.098], [-9.568, 4.152, 6.098], [-13.841, 4.152, 6.098], [-2.204, 2.276, 6.079], [-6.477, 2.276, 6.079], [-10.75, 2.276, 6.079], [-5.407, 6.367, 6.079], [-9.68, 6.367, 6.079], [-13.953, 6.367, 6.079], [-3.124, 1.46, 7.49], [-7.398, 1.46, 7.49], [-11.671, 1.46, 7.49], [-6.327, 5.551, 7.49], [-10.6, 5.551, 7.49], [-2.054, 5.551, 7.49], [-3.235, 3.667, 7.68], [-7.508, 3.667, 7.68], [-11.782, 3.667, 7.68], [-6.438, 7.758, 7.68], [-10.711, 7.758, 7.68], [-2.164, 7.758, 7.68], [-1.03, 2.022, 8.067], [-5.303, 2.022, 8.067], [-9.576, 2.022, 8.067], [-4.232, 6.113, 8.067], [-8.506, 6.113, 8.067], [-12.779, 6.113, 8.067], [-2.199, 0.146, 8.267], [-6.472, 0.146, 8.267], [-10.746, 0.146, 8.267], [-5.402, 4.237, 8.267], [-9.675, 4.237, 8.267], [-1.128, 4.237, 8.267], [-2.066, 3.414, 9.541], [-6.34, 3.414, 9.541], [-10.613, 3.414, 9.541], [-5.269, 7.505, 9.541], [-9.542, 7.505, 9.541], [-13.816, 7.505, 9.541], [-3.236, 1.535, 9.714], [-7.51, 1.535, 9.714], [-11.783, 1.535, 9.714], [-6.439, 5.626, 9.714], [-10.712, 5.626, 9.714], [-2.166, 5.626, 9.714], [-12.775, 3.989, 10.124], [-4.228, 3.989, 10.124], [-8.502, 3.99, 10.125], [-3.157, 8.08, 10.126], [-7.431, 8.081, 10.127], [-11.704, 8.081, 10.127], [-1.126, 2.106, 10.298], [-5.399, 2.106, 10.3], [-9.672, 2.106, 10.299], [-4.329, 6.197, 10.297], [-8.602, 6.197, 10.298], [-12.876, 6.197, 10.297], [-2.06, 1.283, 11.58], [-6.334, 1.284, 11.583], [-10.607, 1.283, 11.583], [-5.264, 5.375, 11.58], [-9.538, 5.376, 11.583], [-13.81, 5.375, 11.581], [-2.157, 3.497, 11.774], [-6.432, 3.498, 11.775], [-10.704, 3.497, 11.776], [-5.355, 7.587, 11.778], [-9.628, 7.587, 11.782], [-13.9, 7.587, 11.78], [-12.777, 1.859, 12.164], [-4.231, 1.861, 12.167], [-8.505, 1.86, 12.166], [-3.156, 5.951, 12.157], [-7.432, 5.953, 12.161], [-11.704, 5.952, 12.157], [-12.884, 4.059, 12.34], [-4.337, 4.06, 12.34], [-8.612, 4.061, 12.341], [-3.258, 8.15, 12.346], [-7.533, 8.151, 12.349], [-11.805, 8.15, 12.349], [-0.976, 3.234, 13.762], [-5.248, 3.239, 13.764], [-9.525, 3.236, 13.771], [-4.162, 7.326, 13.763], [-8.438, 7.327, 13.78], [-12.712, 7.323, 13.78], [-2.137, 1.357, 13.753], [-6.408, 1.361, 13.76], [-10.68, 1.356, 13.761], [-5.335, 5.454, 13.757], [-9.606, 5.452, 13.767], [-13.881, 5.449, 13.762], [-3.146, 3.832, 14.106], [-7.424, 3.832, 14.101], [-11.697, 3.832, 14.108], [-6.332, 7.926, 14.124], [-10.61, 7.926, 14.131], [-2.058, 7.924, 14.128], [-12.783, 1.903, 14.376], [-4.241, 1.908, 14.397], [-8.51, 1.907, 14.386], [-3.158, 5.982, 14.357], [-7.428, 5.985, 14.369], [-11.701, 5.981, 14.347], [-1.296, 3.083, 16.58], [-4.139, 7.262, 16.61], [-5.601, 3.32, 16.561], [-9.875, 3.146, 16.597], [-6.255, -0.873, 16.659], [-12.647, 7.082, 16.684], [0.363, 0.406, 20.196], [-0.66, 4.471, 20.376], [-4.032, 1.907, 20.088], [-8.261, 1.463, 20.189], [-5.354, 6.001, 20.241], [-9.506, 5.529, 20.32], [-1.926, 1.396, 23.508], [-2.992, 5.487, 23.508], [-6.91, 4.123, 23.508], [-10.828, 2.76, 23.508], [-5.844, 0.033, 23.508], [-11.894, 6.85, 23.508], [0.566, 0.033, 26.541], [-0.5, 4.123, 26.541], [-4.418, 2.76, 26.541], [-8.336, 1.396, 26.541], [-5.484, 6.85, 26.541], [-9.402, 5.487, 26.541]]}, "work_of_adhesion_is_capped": "The calculated work to part is larger than the metal's own work of cohesion, so the work of adhesion is the latter. The work to part is the interface's, and a margin of under about 0.1 J/m² doesn't settle which would break first.", "notes_on_the_results": {"warnings": ["The first layer's atoms have moved sideways against one another by 1.4 Å in rms, so that layer has turned or rearranged under the rest of the film, and the results are for that structure. In PET-MAD this placing takes 1.80 J/m² to part, against a median of 1.80 for all 16."]}, "run_times": ["search of a film's placings with PET-MAD (144 atoms): 148 s on 16 vCPUs (AMD EPYC).", "r²SCAN+rVV10 relaxation of a slab, 5 runs (24 to 144 atoms): 29 to 231 s each on 16 vCPUs (AMD EPYC)."]}